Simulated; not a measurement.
{"formula": "Cu5Mn2(PO4)4(OH)2", "space_group": "P-1", "property": "effective masses", "method": {"name": "r²SCAN+U without spin–orbit coupling or phonons, as the bare bands' conductivity masses, averaged over each edge's carriers at 300 K", "program": "The DFT code and BoltzTraP2 26.3.1"}, "notes": ["A carrier's mass is the harmonic mean over directions.", "The distance to the next band is the least at one k-point, among the states within 0.1 eV of the edge.", "The moments are held in their order, which a real crystal may have lost at 300 K. Another order, even of nearly the same energy, can halve or double a heavy mass.", "Values are capped at 50 mₑ. A heavier mass is only rough, and the interpolation's noise can make it far too light.", "These masses can depend strongly on the U, and with the same U two codes differed by a quarter in one of our tests. Real carriers in such a crystal may hop as small polarons, which are left out.", "The remaining notes are on the crystal's structure and ground state.", "r²SCAN binds monovalent Cu in oxides too weakly against divalent Cu and the metal, by about 0.1 eV for each Cu atom in our test against measurement. So it makes Cu₂O unstable against CuO and Cu, though the real one is stable.", "r²SCAN+U can choose the wrong magnetic order, or give one to a crystal that really has none."], "caution": "Some of these results are doubtful; see the notes after them.", "values": {"electron_mass_mₑ": 29, "electron_masses_by_direction_mₑ": {"at 8° from c": 12, "at 14° from [1−10]": "over 50", "at 30° from [110]": "over 50"}, "electron_density_of_states_mass_mₑ": 15, "effective_density_of_conduction_states_at_300_K_per_cm3": 1.4e+21, "distance_to_the_next_conduction_band_of_its_spin_eV": 0.03, "hole_mass_mₑ": 36, "hole_masses_by_direction_mₑ": {"at 7° from b": 19, "at 9° from the normal to the bc plane": "over 50", "at 16° from the normal to the ab plane": "over 50"}, "hole_density_of_states_mass_mₑ": 15, "effective_density_of_valence_states_at_300_K_per_cm3": 1.4e+21, "distance_to_the_next_valence_band_of_its_spin_eV": 0.04}, "structure": {"cell": {"a": 5.372, "b": 7.555, "c": 8.82, "alpha": 108.29, "beta": 95.74, "gamma": 101.56}, "sites": [["Cu", "1a", 0, 0, 0], ["Cu", "2i", 0.2421, 0.4735, 0.3886], ["Cu", "2i", 0.269, 0.1052, 0.4974], ["Mn", "2i", 0.4511, 0.7118, 0.0234], ["H", "2i", 0.3448, 0.4366, 0.662], ["P", "2i", 0.0027, 0.7139, 0.2004], ["P", "2i", 0.3371, 0.8417, 0.7341], ["O", "2i", 0.003, 0.1313, 0.6368], ["O", "2i", 0.0931, 0.6912, 0.6324], ["O", "2i", 0.1153, 0.809, 0.0808], ["O", "2i", 0.181, 0.5864, 0.2222], ["O", "2i", 0.2774, 0.4042, 0.8721], ["O", "2i", 0.2732, 0.0018, 0.8748], ["O", "2i", 0.3947, 0.3792, 0.5577], ["O", "2i", 0.4742, 0.2529, 0.1962], ["O", "2i", 0.4685, 0.9499, 0.6299]], "relaxed_in": "r²SCAN+U (U = 1.7 eV on Mn)", "starting_structure": "a measured one from the Crystallography Open Database"}, "ground_state": {"method": "r²SCAN+U", "program": "dft", "energy_above_hull_meV_per_atom": 2, "magnetic_order": "antiferromagnetic"}, "notes_on_the_results": {"notes": ["Electrons: 11.6 mₑ at 8° from c, 110 at 14° from [1−10] and 150 at 30° from [110], with a harmonic mean of 29.3. Their density-of-states mass, with all bands and valleys, is 14.5 mₑ. At the edge's own wavevector, the next band of its spin lies 0.13 eV higher. Among the states within 0.1 eV of the edge, that vertical distance falls to about 0.03 eV.", "Holes: 18.8 mₑ at 7° from b, 53 at 9° from the normal to the bc plane and 89 at 16° from the normal to the ab plane, with a harmonic mean of 36.0. Their density-of-states mass, with all bands and valleys, is 14.8 mₑ. At the edge's own wavevector, the next band of its spin lies 0.11 eV lower. Among the states within 0.1 eV of the edge, that vertical distance falls to about 0.04 eV.", "The gap of these bands, 1.37 eV, is well under HSE06's, 3.39, but HSE06 can overstate the gaps of such compounds, so either may be the nearer.", "The magnetic cell is twice as large as the crystal's primitive cell. That folds the bands, so the next band can be the same one, brought from another wavevector.", "The remaining notes are on the crystal's structure and ground state.", "In its magnetic order, a distortion shifts atoms by up to 0.02 Å, which is averaged out in the structure that is given.", "The crystal has moments on Cu, which has no U, and in our tests on such compounds the gap in r²SCAN+U was typically a third of HSE06's."], "on_the_method": {"known_error": "We have no test on magnets or on bands as narrow as its electrons' and holes', whose masses depend strongly on the functional and the U, and whose real carriers often hop as small polarons."}}, "run_times": {"this_property": ["r²SCAN+U single point with band energies, 7 runs (62 atoms, 75 k-points, spin-polarised): from 4.5 min (bands at 2 k-points) to 12 min (bands at 160 k-points) on 16 vCPUs (AMD EPYC), summing to 62 min.", "BoltzTraP2, band interpolation and Boltzmann transport (62 atoms, 30 bands, 192 irreducible k-points): 8 s on 4 vCPUs (Intel Xeon).", "Together these used 17 vCPU-hours."]}}